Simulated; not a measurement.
{"formula": "Ti3AlC4", "space_group": "Pm-3m", "property": "vacancy", "of": {"defect": "Al vacancy", "charge": 0}, "method": {"name": "r²SCAN supercell, relaxed in a fixed cell", "program": "dft", "known_error": "In 25 pure metals the vacancy's energy was 0.3 eV from the measured one on average and up to 1.1 eV off; no alloy or metallic compound was checked, and of magnetic compounds only two oxides, whose O vacancies were 0.3 and 0.9 eV too high."}, "values": {"formation_energy_with_its_atom_put_in_its_element_eV": null, "element_as": null, "change_of_net_moment_muB": null}, "structure": {"cell": {"a": 4.314}, "sites": [["Ti", "3c", 0, 0.5, 0.5], ["Al", "1a", 0, 0, 0], ["C", "1b", 0.5, 0.5, 0.5], ["C", "3d", 0.5, 0, 0]], "relaxed_in": "r²SCAN", "starting_structure": "an ordered model of a disordered alloy, made by putting other elements into a structure from the Materials Project or the Crystallography Open Database and relaxing it with the learned potential PET-OMat"}, "ground_state": {"method": "r²SCAN", "program": "dft", "energy_above_hull_meV_per_atom": 233, "magnetic_order": "none"}, "notes_on_the_results": {"notes": ["Its energy isn't settled. It seems to shift the Fermi level of so small a supercell, which can make its energy far too high. In a supercell of 72 atoms that repeats every 9.6 Å, the calculation gave −1.67 eV for the vacancy, against fcc Al (space group Fm-3m). A lone vacancy's energy in this crystal may be very different, so nothing here counts as a value. A learned potential (PET-OMat) gave DFT its first guess. A further starting structure for DFT had two opposite C inside the vacancy as a dimer, which published calculations find lowest in rock-salt carbides of Ti, Zr, Hf and V, though not of Nb or Ta (Smirnova et al., arXiv:2310.04841). That gave no lower form."]}, "run_times": {"this_property": ["The learned potential PET-OMat, relaxations of a supercell with a vacancy (71 atoms, 1 defect position): 75 s on 16 vCPUs (Intel Xeon).", "r²SCAN relaxation in a fixed cell, 4 runs (3×3×3 k-mesh): from 18 s (71 atoms, 6 steps) to 69 s (71 atoms, 7 steps) on 16 vCPUs (AMD EPYC), summing to 2.5 min.", "r²SCAN single point, 9 runs: from 15 s (71 atoms, 3×3×3 k-mesh) to 1.8 min (71 atoms, 6×6×6 k-mesh) on 16 vCPUs, summing to 7.3 min.", "r²SCAN single point (8 atoms, 243 k-points): 21 s on 4 vCPUs (Intel Xeon Platinum 8259CL).", "Together these used 3.0 vCPU-hours.", "Its runs, timed or not, include those on the perfect crystal, but not any shared ones behind its element's energy."]}}